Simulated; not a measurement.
{"formula": "La5AgPb3", "space_group": "P6_3/mcm", "property": "plasma frequency and Fermi velocity", "method": {"name": "r²SCAN", "program": "The DFT code and BoltzTraP2 26.3.1", "known_error": "In our tests on 28 metals, its plasma frequencies missed the measured ones by 13% in the median and were mostly too high, most of all in the magnets Fe and FeSn, at 1.7 and 2.6 times the measured."}, "notes": ["BoltzTraP2 interpolated the bands from 1330 irreducible k-points. The sums over the Fermi surface are at 300 K, without spin–orbit coupling. The plasma frequency is Drude's, unscreened. All electrons are taken to have one mean free path λ, which isn't calculated. Correlations that make electrons heavier are left out.", "These are the figures of the magnetic order that is given, and can change much with that order.", "The remaining notes are on the crystal's structure and ground state.", "r²SCAN can give a metal moments that are too large, or that the real one lacks, and can choose the wrong order."], "values": {"plasma_frequency_eV": 1.81, "rms_fermi_velocity_1e5_m_per_s": 2.94, "resistivity_times_mean_free_path_1e-16_ohm_m2": 47.7, "lowest_plasma_frequency_eV": 1.22, "highest_plasma_frequency_eV": 2.62, "resistivity_times_mean_free_path_along_best_axis_1e-16_ohm_m2": 23.1, "resistivity_times_mean_free_path_along_worst_axis_1e-16_ohm_m2": 102, "spin_polarisation_of_current_percent": 80}, "structure": {"cell": {"a": 9.856, "c": 6.973}, "sites": [["La", "4d", "1/3", "2/3", 0], ["La", "6g", 0.2739, 0, 0.25], ["Ag", "2b", 0, 0, 0], ["Pb", "6g", 0.6232, 0, 0.25]], "relaxed_in": "r²SCAN", "starting_structure": "a calculated one from the Materials Project"}, "ground_state": {"method": "r²SCAN", "program": "dft", "energy_above_hull_meV_per_atom": 19, "magnetic_order": "ferromagnetic"}, "notes_on_the_results": {"notes": ["The plasma frequency is 1.22 eV in the ab plane and 2.62 along c, with a root mean square of 1.81.", "The resistivity times λ is 102 × 10⁻¹⁶ Ω m² in the ab plane and 23.1 along c, with a harmonic mean of 47.7.", "The mean plasma frequency is 1.72 eV for the majority spin and 0.57 eV for the minority spin, which add in squares. In these sums the two spins have 0.44 and 0.04 states per eV and atom, with root-mean-square velocities of 2.90 and 3.36 × 10⁵ m/s. With one relaxation time, the current's spin polarisation is 80%, in favour of the majority spin."]}, "run_times": {"this_property": ["r²SCAN single point with band energies, 13 runs (18 atoms, 252 k-points, spin-polarised): from 50 s (bands at 20 k-points) to 3.6 min (bands at 443 k-points) on 16 vCPUs (AMD EPYC), summing to 34 min.", "BoltzTraP2, band interpolation and Boltzmann transport, 6 runs (18 atoms): from 3 s (22 bands, 20 irreducible k-points) to 47 s (24 bands, 1,330 irreducible k-points) on 4 vCPUs (AMD EPYC), summing to 72 s.", "Together these used 9.0 vCPU-hours."]}}